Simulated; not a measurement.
{"material": "amorphous SiO₂/largely crystalline HfO₂ with an oxide layer of 75% Nd and 25% Mo", "family": "dipole layers between amorphous silica and largely crystalline hafnia", "design": {"dopant": "Nd", "codopant": "Mo", "share": 25}, "added_cations_1e14_per_cm2": {"Mo": 1.81, "Nd": 5.44}, "method": "Learned potentials made this structure. NEP89 quenched the two films, and PET-MAD relaxed them, and then, with every mass set to 25 u, melted the middle of the stack at 5000 K, held it at 3200 K for 4.5 ps, cooled it to 1400 K in 9 ps and then to 100 K, and relaxed it. r²SCAN in our DFT code at 500 eV (PAW, Γ point, dipole correction) then relaxed it for up to 12 steps, towards 0.12 eV/Å. Atoms tagged 0 stayed where the potentials put them, and those tagged 2 moved as one body. The undoped stacks' and crystalline oxides' values were calculated beforehand in our DFT code, with the same PAW files. A threshold shift is the vacuum step of a blank, which is the same stack with a layer of HfO₂, less this stack's. The learned potential is poor for open 4f shells, so it melted La in place of Nd, and only the DFT relaxation tells the two apart. There Nd is trivalent, with its 4f electrons held in the core, so their levels are left out of the gap.", "check_against_measurements": "This method missed its check: for six elements, differences between mean shifts were 0.32 V off, where 0.25 was allowed and predicting no change gives 0.44. That supports a large change's direction, and not its size. The other quantities are unchecked. No measured shift was compared for Mo. No measured shift was compared for Nd.", "limits": "There is no silicon channel, gate metal or fixed charge, and the layer was put at the interface by hand. The potentials have no explicit long-range electrostatics. PET-MAD's energies favour large dipoles more than r²SCAN's do, so it probably exaggerates differences between layers. The slab's free faces can set its gap. The melt's height is fixed by an assumed volume for each oxide, which the added thickness mostly repeats.", "note": "This is one small glass. Its step scatters from glass to glass by 0.6 to 1.2 V, depending on the layer, so only the mean of many is a prediction. A state's shares are as our DFT code divides it among the atoms, and another division would give other shares.", "caution": "Some of these results are doubtful; see the notes after them.", "zero_of_the_shifts": "The blank only adds HfO₂ to HfO₂, which should shift nothing, yet its vacuum step lies 0.26 ± 0.05 V from that of the stack with no layer, for an unknown cause. So the zero of these shifts is unsure by about that much, and those from the blank were mostly more negative than the measured ones.", "threshold_shift_of_all_cells_V": {"mean": -0.444, "standard_error": 0.076, "cells": 126, "mean_from_the_stack_with_no_layer": -0.181}, "r2SCAN": {"vacuum_step_hafnia_less_silica_eV": 0.513, "slab_gap_eV": 2.027, "highest_filled_state_shares": {"O": 0.95, "Si": 0.0, "Hf": 0.04, "Nd": 0.0, "Mo": 0.0}, "lowest_empty_state_shares": {"O": 0.36, "Si": 0.01, "Hf": 0.01, "Nd": 0.01, "Mo": 0.61}, "threshold_shift_V": -1.464, "largest_force_left_eV_per_angstrom": 0.865, "dopants": {"Mo": {"effective_coordination_number": 4.31, "oxygen_bond_angstrom": 1.818, "share_of_its_oxygens_on_Si": 0.22, "share_of_its_oxygens_on_Hf": 0.33}, "Nd": {"effective_coordination_number": 5.05, "oxygen_bond_angstrom": 2.357, "share_of_its_oxygens_on_Si": 0.45, "share_of_its_oxygens_on_Hf": 0.41}}, "Si_O_Si_bridges": 41, "oxygens_on_one_Si": 13, "O_O_bonds": 0}, "structure_from_the_learned_potentials": {"cell_angstrom": [10.5, 10.5, 30.0], "elements": "O O O O Si O O Si O O O Si O O Si O O Si O O O O O O O O O O Si O Si O Si O O Si O Si O O O O Si O Si O O Si O O Si Si Si O O Si O O O O O Si Si O Si Si O Si Si Si O O O O O O O O O O Hf Hf Hf Hf Hf O Hf O O Hf Hf O O O O O O O O Hf O O O Hf Hf O Hf O O Hf Hf O Hf O O Hf O O O O O O Hf O O Hf Hf Hf O O Hf Hf Hf O Hf O O O O O O O O O O O Nd O O O Nd O O Nd O O O O O Nd O O Nd O Nd Mo Mo", "tags": "01000010101100001000110010110110011101110110101010101000111111100011011021212121222121112212122222112212122111122221211112211211211122221111122111111111111111111111111", "positions_angstrom": [[1.927, 1.31, 7.781], [0.524, 7.805, 13.099], [3.949, 4.829, 6.01], [0.362, 1.265, 5.66], [1.901, 1.433, 6.148], [4.692, 8.739, 5.526], [7.102, 2.948, 13.1], [2.369, 4.428, 6.14], [2.178, 1.551, 11.793], [0.579, 6.617, 7.584], [9.587, 5.827, 12.216], [3.666, 5.368, 11.978], [9.398, 4.539, 7.361], [5.057, 4.369, 8.21], [8.849, 8.543, 6.206], [2.846, 0.21, 5.634], [2.283, 9.318, 11.849], [0.757, 1.27, 8.897], [10.086, 7.746, 5.484], [2.122, 8.178, 6.005], [8.702, 7.37, 14.115], [8.978, 3.482, 11.149], [7.41, 8.107, 5.573], [7.438, 3.297, 8.586], [5.059, 2.302, 9.608], [5.612, 6.641, 6.819], [4.805, 7.972, 9.686], [0.041, 0.066, 12.512], [5.364, 5.053, 6.78], [0.809, 3.917, 12.014], [5.666, 1.182, 10.596], [6.166, 9.104, 7.644], [8.04, 3.655, 7.109], [2.669, 6.668, 12.186], [10.473, 5.185, 9.717], [8.03, 8.187, 9.113], [9.86, 1.13, 8.093], [2.169, 8.063, 12.908], [9.776, 9.153, 17.004], [1.043, 2.649, 9.761], [2.357, 2.89, 5.586], [7.104, 6.949, 9.515], [7.506, 3.002, 11.55], [6.804, 4.389, 6.298], [1.859, 3.01, 11.15], [1.598, 4.3, 7.595], [6.54, 7.705, 11.993], [5.981, 8.136, 6.336], [3.153, 2.161, 16.222], [1.528, 5.65, 5.385], [1.342, 0.128, 11.58], [9.491, 1.085, 6.506], [5.988, 3.589, 9.283], [8.904, 10.156, 6.054], [3.611, 9.394, 7.832], [0.962, 7.053, 6.066], [3.098, 4.072, 11.106], [8.426, 9.219, 10.183], [5.578, 3.649, 17.179], [0.932, 0.08, 9.977], [6.506, 4.055, 10.762], [3.993, 3.15, 17.171], [5.831, 7.167, 10.663], [8.875, 8.168, 7.78], [4.966, 9.235, 8.723], [0.256, 5.11, 8.099], [4.904, 5.913, 11.041], [10.089, 4.636, 11.224], [3.306, 9.262, 6.232], [10.053, 6.578, 13.631], [5.429, 10.35, 9.764], [8.444, 2.309, 6.286], [2.624, 6.56, 24.553], [2.573, 0.168, 20.867], [2.62, 1.31, 24.556], [10.193, 2.001, 15.899], [6.122, 9.0, 24.611], [9.65, 4.526, 17.171], [4.369, 1.35, 22.601], [2.566, 2.721, 20.793], [9.623, 5.188, 23.081], [4.373, 2.603, 24.186], [0.874, 7.852, 24.183], [9.666, 4.197, 19.239], [7.871, 7.853, 24.183], [0.862, 5.527, 19.057], [0.876, 6.921, 20.505], [2.926, 4.43, 17.283], [7.872, 1.352, 22.601], [0.873, 2.602, 24.184], [0.855, 1.56, 20.398], [2.623, 9.0, 24.615], [7.926, 2.953, 18.739], [0.874, 4.074, 22.795], [0.868, 1.351, 22.599], [2.623, 3.751, 24.613], [9.621, 6.557, 24.553], [7.87, 6.602, 22.599], [4.979, 7.33, 15.417], [2.708, 9.333, 19.218], [6.121, 6.559, 24.553], [9.623, 3.748, 24.607], [2.672, 7.983, 20.751], [2.625, 10.438, 23.086], [9.593, 9.38, 19.073], [6.122, 1.31, 24.556], [6.122, 5.189, 23.082], [9.56, 5.447, 20.914], [9.572, 7.976, 20.616], [7.858, 6.833, 20.457], [4.298, 1.526, 20.471], [7.872, 9.325, 22.795], [6.122, 10.439, 23.086], [9.623, 8.997, 24.607], [6.123, 3.75, 24.61], [7.87, 1.542, 20.403], [4.37, 6.6, 22.596], [3.987, 2.743, 18.794], [6.207, 5.449, 20.947], [0.873, 3.013, 18.856], [7.838, 0.175, 18.918], [4.372, 4.073, 22.796], [4.372, 7.851, 24.183], [9.602, 2.686, 20.65], [4.94, 10.169, 14.373], [7.873, 2.603, 24.184], [6.104, 9.41, 19.188], [6.141, 4.213, 19.178], [4.372, 9.323, 22.797], [7.494, 5.207, 15.578], [2.525, 4.251, 19.376], [4.414, 6.83, 20.506], [9.624, 10.438, 23.084], [0.876, 9.325, 22.797], [2.623, 5.188, 23.083], [7.872, 4.075, 22.794], [6.172, 8.004, 20.688], [6.061, 2.694, 20.495], [6.137, 0.185, 20.911], [0.918, 0.281, 18.735], [4.397, 0.142, 19.025], [9.623, 1.306, 24.556], [0.872, 6.599, 22.599], [2.59, 5.504, 20.989], [5.854, 2.076, 15.145], [9.659, 0.181, 20.828], [8.82, 6.719, 16.691], [2.82, 8.508, 14.304], [7.801, 5.487, 18.883], [2.95, 9.246, 16.882], [6.321, 5.826, 13.802], [4.399, 8.141, 18.929], [0.146, 5.73, 14.83], [1.11, 3.82, 15.969], [4.278, 4.945, 13.388], [7.855, 8.117, 18.719], [7.535, 0.301, 13.795], [5.614, 9.428, 16.879], [4.404, 5.311, 19.197], [8.746, 9.191, 12.482], [7.248, 1.506, 10.877], [5.054, 1.194, 12.108], [0.83, 0.091, 16.315], [0.936, 8.279, 18.962], [7.96, 3.048, 16.308], [5.968, 1.067, 13.778], [4.36, 8.926, 15.746]]}, "structure_after_r2SCAN": {"cell_angstrom": [10.5, 10.5, 30.0], "elements": "O O O O Si O O Si O O O Si O O Si O O Si O O O O O O O O O O Si O Si O Si O O Si O Si O O O O Si O Si O O Si O O Si Si Si O O Si O O O O O Si Si O Si Si O Si Si Si O O O O O O O O O O Hf Hf Hf Hf Hf O Hf O O Hf Hf O O O O O O O O Hf O O O Hf Hf O Hf O O Hf Hf O Hf O O Hf O O O O O O Hf O O Hf Hf Hf O O Hf Hf Hf O Hf O O O O O O O O O O O Nd O O O Nd O O Nd O O O O O Nd O O Nd O Nd Mo Mo", "tags": "01000010101100001000110010110110011101110110101010101000111111100011011021212121222121112212122222112212122111122221211112211211211122221111122111111111111111111111111", "positions_angstrom": [[1.927, 1.31, 7.781], [0.569, 7.993, 12.297], [3.949, 4.829, 6.01], [0.362, 1.265, 5.66], [1.901, 1.433, 6.148], [4.692, 8.739, 5.526], [7.193, 2.854, 13.078], [2.369, 4.428, 6.14], [2.205, 1.689, 11.693], [0.579, 6.617, 7.584], [9.421, 5.906, 11.934], [3.512, 5.395, 11.599], [9.398, 4.539, 7.361], [5.057, 4.369, 8.21], [8.849, 8.543, 6.206], [2.846, 0.21, 5.634], [2.506, 9.501, 11.678], [0.757, 1.27, 8.897], [10.086, 7.746, 5.484], [2.122, 8.178, 6.005], [8.797, 7.944, 13.516], [8.923, 3.449, 11.066], [7.41, 8.107, 5.573], [7.438, 3.297, 8.586], [5.142, 2.12, 9.383], [5.612, 6.641, 6.819], [4.783, 7.867, 9.527], [0.28, 0.202, 12.64], [5.364, 5.053, 6.78], [0.765, 3.993, 11.947], [5.643, 1.138, 10.576], [6.166, 9.104, 7.644], [8.04, 3.655, 7.109], [2.644, 6.777, 11.494], [10.469, 5.182, 9.676], [8.1, 8.161, 9.161], [9.86, 1.13, 8.093], [2.218, 8.072, 12.418], [9.454, 9.597, 15.919], [0.916, 2.684, 9.699], [2.357, 2.89, 5.586], [7.147, 6.96, 9.577], [7.47, 2.926, 11.54], [6.804, 4.389, 6.298], [1.8, 3.091, 11.014], [1.598, 4.3, 7.595], [6.219, 7.831, 11.972], [5.981, 8.136, 6.336], [2.951, 2.584, 15.082], [1.528, 5.65, 5.385], [1.461, 0.226, 11.569], [9.491, 1.085, 6.506], [5.96, 3.497, 9.226], [8.904, 10.156, 6.054], [3.611, 9.394, 7.832], [0.962, 7.053, 6.066], [2.977, 4.142, 10.677], [8.496, 9.243, 10.168], [5.273, 4.362, 15.843], [0.878, 0.139, 10.028], [6.375, 3.854, 10.75], [3.77, 3.648, 15.974], [5.773, 7.173, 10.608], [8.875, 8.168, 7.78], [4.966, 9.235, 8.723], [0.256, 5.11, 8.099], [4.965, 5.823, 10.969], [9.984, 4.646, 11.135], [3.306, 9.262, 6.232], [10.005, 6.997, 13.024], [5.398, 10.224, 9.888], [8.444, 2.309, 6.286], [2.301, 6.972, 23.428], [2.229, 0.606, 19.802], [2.296, 1.723, 23.431], [9.915, 2.368, 14.808], [5.798, 9.412, 23.486], [9.485, 4.782, 16.155], [4.045, 1.762, 21.476], [2.342, 3.128, 19.616], [9.299, 5.601, 21.956], [4.049, 3.016, 23.06], [0.55, 8.264, 23.058], [9.358, 4.56, 18.175], [7.547, 8.265, 23.058], [0.537, 5.924, 17.949], [0.523, 7.299, 19.409], [2.596, 4.81, 16.176], [7.548, 1.765, 21.476], [0.549, 3.014, 23.059], [0.55, 1.976, 19.33], [2.299, 9.413, 23.49], [7.576, 3.338, 17.678], [0.55, 4.486, 21.67], [0.545, 1.764, 21.474], [2.299, 4.164, 23.488], [9.297, 6.969, 23.428], [7.546, 7.015, 21.473], [4.742, 7.3, 15.44], [2.264, 9.8, 18.182], [5.797, 6.972, 23.428], [9.299, 4.16, 23.481], [2.379, 8.388, 19.623], [2.301, 10.851, 21.961], [9.254, 9.79, 18.003], [5.798, 1.723, 23.431], [5.798, 5.601, 21.957], [9.252, 5.869, 19.802], [9.225, 8.388, 19.554], [7.526, 7.23, 19.335], [4.04, 1.957, 19.358], [7.548, 9.738, 21.67], [5.799, 10.852, 21.96], [9.299, 9.409, 23.482], [5.799, 4.163, 23.485], [7.544, 1.961, 19.313], [4.046, 7.013, 21.471], [3.949, 3.24, 17.614], [5.885, 5.852, 19.785], [0.597, 3.386, 17.81], [7.504, 0.578, 17.827], [4.048, 4.486, 21.671], [4.048, 8.263, 23.058], [9.288, 3.085, 19.584], [4.018, 10.298, 14.061], [7.549, 3.016, 23.059], [5.823, 9.868, 18.054], [5.809, 4.618, 18.035], [4.049, 9.736, 21.672], [7.553, 5.584, 14.559], [2.229, 4.652, 18.237], [4.06, 7.233, 19.356], [9.3, 10.851, 21.958], [0.552, 9.737, 21.672], [2.299, 5.601, 21.958], [7.548, 4.488, 21.669], [5.753, 8.403, 19.467], [5.752, 3.141, 19.434], [5.83, 0.616, 19.793], [0.609, 0.668, 17.711], [4.04, 0.511, 17.978], [9.299, 1.719, 23.431], [0.548, 7.012, 21.474], [2.272, 5.908, 19.851], [5.723, 1.934, 15.116], [9.328, 0.593, 19.716], [8.769, 7.036, 15.852], [2.888, 8.062, 13.875], [7.541, 5.872, 17.764], [2.372, 9.581, 16.052], [5.608, 6.145, 13.694], [3.956, 8.513, 17.541], [0.16, 6.3, 14.279], [0.866, 4.138, 14.845], [3.738, 4.952, 13.103], [7.574, 8.51, 17.639], [6.816, -0.058, 13.531], [5.48, 9.801, 15.931], [4.078, 5.752, 18.056], [8.651, 9.826, 12.363], [7.25, 1.379, 10.899], [4.923, 1.426, 11.991], [0.534, 0.491, 15.26], [0.549, 8.653, 17.902], [7.805, 3.39, 15.283], [5.392, 0.916, 13.775], [3.967, 8.86, 15.532]]}, "notes_on_the_results": {"known_limit": "Where our DFT code holds a lanthanide's 4f shell in the core, it uses pslibrary's PAW files with an added f projector. That projector was set by agreement with VASP, so a repeat in VASP isn't wholly independent. "}, "run_times": ["melt and quench of 2 cells with the learned potential PET-MAD, 64 runs (167 atoms): 3,159 to 6,174 s each on 4 vCPUs (AMD EPYC).", "r²SCAN relaxation in our DFT code, 128 runs (167 atoms): 173 to 892 s each on 16 vCPUs (AMD EPYC, Intel Xeon).", "HSE06 single point in our DFT code, 4 runs (167 atoms): 528 to 905 s each on 16 vCPUs (AMD EPYC)."]}